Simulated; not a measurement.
{"series": "dissociative adsorption, as the reaction changes (crystal: Si; face: (001)-2×1 in a cell of four dimers; cover of the other sites: none; at the two atoms of one dimer (bare Si and bare Si))", "what_changes": "the reaction", "about": "These values are gathered from the members' own records, and the series may have further members that aren't given here. A pair of members is compared in the methods that have both. The methods disagree on it if two put it in opposite orders, each by more than any stated margin, and it's otherwise too close to tell if one is within that margin. Signs are counted likewise. A percentage is null where the mean size is within the margin. Agreement between methods doesn't show that they're right.", "quantities": [{"quantity": "the barrier from the lowest earlier minimum on the surface to the saddle, in eV", "methods_and_checks": ["Plane-wave PAW DFT on slabs in the DFT code, with no zero-point terms. A learned potential proposed the structures, r²SCAN+rVV10 converged them, and any other method is a single point on those. This sort of step missed our check against measurements. Against 3 measured activation energies of hydrides' and HCl's sticking on Si(001) and Ge(001), with zero-point terms added and the lowest of our mechanisms for each, r²SCAN+rVV10 was off by 0.33 eV on average (98% of their mean size), and too low in each. On the same structures the error was 0.26 eV (77%) in HSE06-D3(BJ), 0.21 eV (62%) in rev-vdW-DF2, 0.19 eV (57%) in RPBE. An apparent activation energy of sticking is only a rough measure of the saddle's energy from the gas. RPBE has no dispersion term, so can put a state that dispersion binds, as it does a large adsorbed molecule, far too high. The methods' agreement is therefore also counted without it."], "members": [{"member": "AsH₃(g) → AsH₂* + H*", "r²SCAN+rVV10": 0.58, "HSE06-D3(BJ)": 0.65, "rev-vdW-DF2": 0.56, "RPBE": 0.53}, {"member": "BH₃(g) → BH₂* + H*", "note": "Its own record lists a doubt. In its lowest product a fragment is also bonded to a further atom of the surface, and other members may have missed such a form.", "r²SCAN+rVV10": 0.08, "HSE06-D3(BJ)": 0.08, "rev-vdW-DF2": 0.06, "RPBE": 0.07}, {"member": "GeH₄(g) → GeH₃* + H*", "r²SCAN+rVV10": 0.35, "HSE06-D3(BJ)": 0.39, "rev-vdW-DF2": 0.37, "RPBE": 0.21}, {"member": "PH₃(g) → PH₂* + H*", "r²SCAN+rVV10": 0.71, "HSE06-D3(BJ)": 0.79, "rev-vdW-DF2": 0.69, "RPBE": 0.66}, {"member": "SiH₂Cl₂(g) → SiHCl₂* + H*", "note": "Its own record lists a doubt.", "r²SCAN+rVV10": 0.34, "HSE06-D3(BJ)": 0.34, "rev-vdW-DF2": 0.37, "RPBE": 0.43}, {"member": "SiH₃CH₃(g) → SiH₂CH₃* + H*", "r²SCAN+rVV10": 0.29, "HSE06-D3(BJ)": 0.34, "rev-vdW-DF2": 0.36, "RPBE": 0.18}, {"member": "SiH₄(g) → SiH₃* + H*", "note": "Its own record lists a doubt.", "r²SCAN+rVV10": 0.22, "HSE06-D3(BJ)": 0.25, "rev-vdW-DF2": 0.29, "RPBE": 0.27}, {"member": "Si₂H₆(g) → Si₂H₅* + H*", "r²SCAN+rVV10": 0.11, "HSE06-D3(BJ)": 0.15, "rev-vdW-DF2": 0.17, "RPBE": 0.22}], "agreement": {"margin": 0.03, "all methods but RPBE": {"on_each_member's_sign": {"agree": 8, "disagree": 0}, "on_each_pair's_order": {"agree": 24, "disagree": 0, "too_close_to_tell": 4}}, "all methods": {"on_each_member's_sign": {"agree": 8, "disagree": 0}, "on_each_pair's_order": {"agree": 20, "disagree": 4, "too_close_to_tell": 4}}, "HSE06-D3(BJ) against r²SCAN+rVV10": {"on_each_member's_sign": {"agree": 8, "disagree": 0}, "on_each_pair's_order": {"agree": 25, "disagree": 0, "too_close_to_tell": 3}, "mean_difference": 0.0388, "mean_absolute_difference_as_percent_of_the_mean_size": 11.6, "mean_absolute_difference_in_changes_between_members_as_percent_of_their_mean_size": 13.5}, "rev-vdW-DF2 against r²SCAN+rVV10": {"on_each_member's_sign": {"agree": 8, "disagree": 0}, "on_each_pair's_order": {"agree": 24, "disagree": 0, "too_close_to_tell": 4}, "mean_difference": 0.0238, "mean_absolute_difference_as_percent_of_the_mean_size": 11.6, "mean_absolute_difference_in_changes_between_members_as_percent_of_their_mean_size": 18.5}, "RPBE against r²SCAN+rVV10": {"on_each_member's_sign": {"agree": 8, "disagree": 0}, "on_each_pair's_order": {"agree": 21, "disagree": 3, "too_close_to_tell": 4}, "mean_difference": -0.0137, "mean_absolute_difference_as_percent_of_the_mean_size": 22.8, "mean_absolute_difference_in_changes_between_members_as_percent_of_their_mean_size": 42.9}}}, {"quantity": "the largest rise on the whole way from the reactants to the products, any desorption included, in eV", "methods_and_checks": ["Plane-wave PAW DFT on slabs in the DFT code, with no zero-point terms. A learned potential proposed the structures, r²SCAN+rVV10 converged them, and any other method is a single point on those. This sort of step missed our check against measurements. Against 3 measured activation energies of hydrides' and HCl's sticking on Si(001) and Ge(001), with zero-point terms added and the lowest of our mechanisms for each, r²SCAN+rVV10 was off by 0.33 eV on average (98% of their mean size), and too low in each. On the same structures the error was 0.26 eV (77%) in HSE06-D3(BJ), 0.21 eV (62%) in rev-vdW-DF2, 0.19 eV (57%) in RPBE. An apparent activation energy of sticking is only a rough measure of the saddle's energy from the gas. RPBE has no dispersion term, so can put a state that dispersion binds, as it does a large adsorbed molecule, far too high. The methods' agreement is therefore also counted without it."], "members": [{"member": "AsH₃(g) → AsH₂* + H*", "r²SCAN+rVV10": 0.58, "HSE06-D3(BJ)": 0.65, "rev-vdW-DF2": 0.56, "RPBE": 0.53}, {"member": "BH₃(g) → BH₂* + H*", "note": "Its own record lists a doubt. In its lowest product a fragment is also bonded to a further atom of the surface, and other members may have missed such a form.", "r²SCAN+rVV10": 0.08, "HSE06-D3(BJ)": 0.08, "rev-vdW-DF2": 0.06, "RPBE": 0.07}, {"member": "GeH₄(g) → GeH₃* + H*", "r²SCAN+rVV10": 0.35, "HSE06-D3(BJ)": 0.39, "rev-vdW-DF2": 0.37, "RPBE": 0.3}, {"member": "PH₃(g) → PH₂* + H*", "r²SCAN+rVV10": 0.71, "HSE06-D3(BJ)": 0.79, "rev-vdW-DF2": 0.69, "RPBE": 0.66}, {"member": "SiH₂Cl₂(g) → SiHCl₂* + H*", "note": "Its own record lists a doubt.", "r²SCAN+rVV10": 0.34, "HSE06-D3(BJ)": 0.34, "rev-vdW-DF2": 0.37, "RPBE": 0.52}, {"member": "SiH₃CH₃(g) → SiH₂CH₃* + H*", "r²SCAN+rVV10": 0.29, "HSE06-D3(BJ)": 0.34, "rev-vdW-DF2": 0.36, "RPBE": 0.27}, {"member": "SiH₄(g) → SiH₃* + H*", "note": "Its own record lists a doubt.", "r²SCAN+rVV10": 0.22, "HSE06-D3(BJ)": 0.25, "rev-vdW-DF2": 0.29, "RPBE": 0.27}, {"member": "Si₂H₆(g) → Si₂H₅* + H*", "r²SCAN+rVV10": 0.11, "HSE06-D3(BJ)": 0.15, "rev-vdW-DF2": 0.17, "RPBE": 0.3}], "agreement": {"margin": 0.03, "all methods but RPBE": {"on_each_member's_sign": {"agree": 8, "disagree": 0}, "on_each_pair's_order": {"agree": 24, "disagree": 0, "too_close_to_tell": 4}}, "all methods": {"on_each_member's_sign": {"agree": 8, "disagree": 0}, "on_each_pair's_order": {"agree": 18, "disagree": 1, "too_close_to_tell": 9}}, "HSE06-D3(BJ) against r²SCAN+rVV10": {"on_each_member's_sign": {"agree": 8, "disagree": 0}, "on_each_pair's_order": {"agree": 25, "disagree": 0, "too_close_to_tell": 3}, "mean_difference": 0.0388, "mean_absolute_difference_as_percent_of_the_mean_size": 11.6, "mean_absolute_difference_in_changes_between_members_as_percent_of_their_mean_size": 13.5}, "rev-vdW-DF2 against r²SCAN+rVV10": {"on_each_member's_sign": {"agree": 8, "disagree": 0}, "on_each_pair's_order": {"agree": 24, "disagree": 0, "too_close_to_tell": 4}, "mean_difference": 0.0238, "mean_absolute_difference_as_percent_of_the_mean_size": 11.6, "mean_absolute_difference_in_changes_between_members_as_percent_of_their_mean_size": 18.5}, "RPBE against r²SCAN+rVV10": {"on_each_member's_sign": {"agree": 8, "disagree": 0}, "on_each_pair's_order": {"agree": 19, "disagree": 0, "too_close_to_tell": 9}, "mean_difference": 0.03, "mean_absolute_difference_as_percent_of_the_mean_size": 22.4, "mean_absolute_difference_in_changes_between_members_as_percent_of_their_mean_size": 43.6}}}, {"quantity": "the saddle's energy from the gas, in eV", "methods_and_checks": ["Plane-wave PAW DFT on slabs in the DFT code, with no zero-point terms. A learned potential proposed the structures, r²SCAN+rVV10 converged them, and any other method is a single point on those. This sort of step missed our check against measurements. Against 3 measured activation energies of hydrides' and HCl's sticking on Si(001) and Ge(001), with zero-point terms added and the lowest of our mechanisms for each, r²SCAN+rVV10 was off by 0.33 eV on average (98% of their mean size), and too low in each. On the same structures the error was 0.26 eV (77%) in HSE06-D3(BJ), 0.21 eV (62%) in rev-vdW-DF2, 0.19 eV (57%) in RPBE. An apparent activation energy of sticking is only a rough measure of the saddle's energy from the gas. RPBE has no dispersion term, so can put a state that dispersion binds, as it does a large adsorbed molecule, far too high. The methods' agreement is therefore also counted without it."], "members": [{"member": "AsH₃(g) → AsH₂* + H*", "r²SCAN+rVV10": -0.42, "HSE06-D3(BJ)": -0.54, "rev-vdW-DF2": -0.29, "RPBE": 0.11}, {"member": "BH₃(g) → BH₂* + H*", "note": "Its own record lists a doubt. In its lowest product a fragment is also bonded to a further atom of the surface, and other members may have missed such a form.", "r²SCAN+rVV10": -2.12, "HSE06-D3(BJ)": -2.06, "rev-vdW-DF2": -1.89, "RPBE": -1.57}, {"member": "GeH₄(g) → GeH₃* + H*", "r²SCAN+rVV10": -0.13, "HSE06-D3(BJ)": -0.2, "rev-vdW-DF2": -0.06, "RPBE": 0.3}, {"member": "PH₃(g) → PH₂* + H*", "r²SCAN+rVV10": -0.58, "HSE06-D3(BJ)": -0.63, "rev-vdW-DF2": -0.45, "RPBE": -0.04}, {"member": "SiH₂Cl₂(g) → SiHCl₂* + H*", "note": "Its own record lists a doubt.", "r²SCAN+rVV10": -0.12, "HSE06-D3(BJ)": -0.26, "rev-vdW-DF2": -0.07, "RPBE": 0.52}, {"member": "SiH₃CH₃(g) → SiH₂CH₃* + H*", "r²SCAN+rVV10": -0.32, "HSE06-D3(BJ)": -0.4, "rev-vdW-DF2": -0.2, "RPBE": 0.27}, {"member": "SiH₄(g) → SiH₃* + H*", "note": "Its own record lists a doubt.", "r²SCAN+rVV10": -0.19, "HSE06-D3(BJ)": -0.25, "rev-vdW-DF2": -0.07, "RPBE": 0.28}, {"member": "Si₂H₆(g) → Si₂H₅* + H*", "r²SCAN+rVV10": -0.45, "HSE06-D3(BJ)": -0.61, "rev-vdW-DF2": -0.35, "RPBE": 0.3}], "agreement": {"margin": 0.03, "all methods but RPBE": {"on_each_member's_sign": {"agree": 8, "disagree": 0}, "on_each_pair's_order": {"agree": 23, "disagree": 0, "too_close_to_tell": 5}}, "all methods": {"on_each_member's_sign": {"agree": 2, "disagree": 6}, "on_each_pair's_order": {"agree": 18, "disagree": 2, "too_close_to_tell": 8}}, "HSE06-D3(BJ) against r²SCAN+rVV10": {"on_each_member's_sign": {"agree": 8, "disagree": 0}, "on_each_pair's_order": {"agree": 24, "disagree": 0, "too_close_to_tell": 4}, "mean_difference": -0.0775, "mean_absolute_difference_as_percent_of_the_mean_size": 17.1, "mean_absolute_difference_in_changes_between_members_as_percent_of_their_mean_size": 12.7}, "rev-vdW-DF2 against r²SCAN+rVV10": {"on_each_member's_sign": {"agree": 8, "disagree": 0}, "on_each_pair's_order": {"agree": 24, "disagree": 0, "too_close_to_tell": 4}, "mean_difference": 0.119, "mean_absolute_difference_as_percent_of_the_mean_size": 21.9, "mean_absolute_difference_in_changes_between_members_as_percent_of_their_mean_size": 9.6}, "RPBE against r²SCAN+rVV10": {"on_each_member's_sign": {"agree": 2, "disagree": 6}, "on_each_pair's_order": {"agree": 20, "disagree": 0, "too_close_to_tell": 8}, "mean_difference": 0.562, "mean_absolute_difference_as_percent_of_the_mean_size": 103.9, "mean_absolute_difference_in_changes_between_members_as_percent_of_their_mean_size": 19.1}}}, {"quantity": "the adsorption energy, in eV", "methods_and_checks": ["Plane-wave PAW DFT on slabs in the DFT code, with no zero-point terms. A learned potential proposed the structures, r²SCAN+rVV10 converged them, and any other method is a single point on those. This sort of step missed our check against measurements. Against 3 measured activation energies of hydrides' and HCl's sticking on Si(001) and Ge(001), with zero-point terms added and the lowest of our mechanisms for each, r²SCAN+rVV10 was off by 0.33 eV on average (98% of their mean size), and too low in each. On the same structures the error was 0.26 eV (77%) in HSE06-D3(BJ), 0.21 eV (62%) in rev-vdW-DF2, 0.19 eV (57%) in RPBE. An apparent activation energy of sticking is only a rough measure of the saddle's energy from the gas. RPBE has no dispersion term, so can put a state that dispersion binds, as it does a large adsorbed molecule, far too high. The methods' agreement is therefore also counted without it."], "members": [{"member": "AsH₃(g) → AsH₂* + H*", "r²SCAN+rVV10": -1.0, "HSE06-D3(BJ)": -1.19, "rev-vdW-DF2": -0.85, "RPBE": -0.42}, {"member": "BH₃(g) → BH₂* + H*", "note": "Its own record lists a doubt. In its lowest product a fragment is also bonded to a further atom of the surface, and other members may have missed such a form.", "r²SCAN+rVV10": -2.19, "HSE06-D3(BJ)": -2.14, "rev-vdW-DF2": -1.96, "RPBE": -1.64}, {"member": "GeH₄(g) → GeH₃* + H*", "r²SCAN+rVV10": -0.48, "HSE06-D3(BJ)": -0.6, "rev-vdW-DF2": -0.43, "RPBE": 0.09}, {"member": "PH₃(g) → PH₂* + H*", "r²SCAN+rVV10": -1.29, "HSE06-D3(BJ)": -1.42, "rev-vdW-DF2": -1.13, "RPBE": -0.7}, {"member": "SiH₂Cl₂(g) → SiHCl₂* + H*", "note": "Its own record lists a doubt.", "r²SCAN+rVV10": -0.45, "HSE06-D3(BJ)": -0.59, "rev-vdW-DF2": -0.43, "RPBE": 0.09}, {"member": "SiH₃CH₃(g) → SiH₂CH₃* + H*", "r²SCAN+rVV10": -0.61, "HSE06-D3(BJ)": -0.73, "rev-vdW-DF2": -0.55, "RPBE": 0.08}, {"member": "SiH₄(g) → SiH₃* + H*", "note": "Its own record lists a doubt.", "r²SCAN+rVV10": -0.4, "HSE06-D3(BJ)": -0.49, "rev-vdW-DF2": -0.36, "RPBE": 0.01}, {"member": "Si₂H₆(g) → Si₂H₅* + H*", "r²SCAN+rVV10": -0.57, "HSE06-D3(BJ)": -0.76, "rev-vdW-DF2": -0.52, "RPBE": 0.08}], "agreement": {"margin": 0.03, "all methods but RPBE": {"on_each_member's_sign": {"agree": 8, "disagree": 0}, "on_each_pair's_order": {"agree": 26, "disagree": 0, "too_close_to_tell": 2}}, "all methods": {"on_each_member's_sign": {"agree": 3, "disagree": 4, "too_close_to_tell": 1}, "on_each_pair's_order": {"agree": 18, "disagree": 4, "too_close_to_tell": 6}}, "HSE06-D3(BJ) against r²SCAN+rVV10": {"on_each_member's_sign": {"agree": 8, "disagree": 0}, "on_each_pair's_order": {"agree": 26, "disagree": 0, "too_close_to_tell": 2}, "mean_difference": -0.116, "mean_absolute_difference_as_percent_of_the_mean_size": 14.7, "mean_absolute_difference_in_changes_between_members_as_percent_of_their_mean_size": 12.3}, "rev-vdW-DF2 against r²SCAN+rVV10": {"on_each_member's_sign": {"agree": 8, "disagree": 0}, "on_each_pair's_order": {"agree": 26, "disagree": 0, "too_close_to_tell": 2}, "mean_difference": 0.095, "mean_absolute_difference_as_percent_of_the_mean_size": 10.9, "mean_absolute_difference_in_changes_between_members_as_percent_of_their_mean_size": 13.0}, "RPBE against r²SCAN+rVV10": {"on_each_member's_sign": {"agree": 3, "disagree": 4, "too_close_to_tell": 1}, "on_each_pair's_order": {"agree": 18, "disagree": 4, "too_close_to_tell": 6}, "mean_difference": 0.573, "mean_absolute_difference_as_percent_of_the_mean_size": 65.5, "mean_absolute_difference_in_changes_between_members_as_percent_of_their_mean_size": 14.4}}}, {"quantity": "the reaction energy, in eV", "methods_and_checks": ["Plane-wave PAW DFT on slabs in the DFT code, with no zero-point terms. A learned potential proposed the structures, r²SCAN+rVV10 converged them, and any other method is a single point on those. This sort of step missed our check against measurements. Against 3 measured activation energies of hydrides' and HCl's sticking on Si(001) and Ge(001), with zero-point terms added and the lowest of our mechanisms for each, r²SCAN+rVV10 was off by 0.33 eV on average (98% of their mean size), and too low in each. On the same structures the error was 0.26 eV (77%) in HSE06-D3(BJ), 0.21 eV (62%) in rev-vdW-DF2, 0.19 eV (57%) in RPBE. An apparent activation energy of sticking is only a rough measure of the saddle's energy from the gas. RPBE has no dispersion term, so can put a state that dispersion binds, as it does a large adsorbed molecule, far too high. The methods' agreement is therefore also counted without it."], "members": [{"member": "AsH₃(g) → AsH₂* + H*", "r²SCAN+rVV10": -2.54, "HSE06-D3(BJ)": -2.61, "rev-vdW-DF2": -2.29, "RPBE": -1.88}, {"member": "BH₃(g) → BH₂* + H*", "note": "Its own record lists a doubt. In its lowest product a fragment is also bonded to a further atom of the surface, and other members may have missed such a form.", "r²SCAN+rVV10": -2.49, "HSE06-D3(BJ)": -2.37, "rev-vdW-DF2": -2.25, "RPBE": -1.85}, {"member": "GeH₄(g) → GeH₃* + H*", "r²SCAN+rVV10": -2.37, "HSE06-D3(BJ)": -2.42, "rev-vdW-DF2": -2.14, "RPBE": -1.78}, {"member": "PH₃(g) → PH₂* + H*", "r²SCAN+rVV10": -2.39, "HSE06-D3(BJ)": -2.43, "rev-vdW-DF2": -2.15, "RPBE": -1.75}, {"member": "SiH₂Cl₂(g) → SiHCl₂* + H*", "note": "Its own record lists a doubt.", "r²SCAN+rVV10": -2.48, "HSE06-D3(BJ)": -2.61, "rev-vdW-DF2": -2.27, "RPBE": -1.61}, {"member": "SiH₃CH₃(g) → SiH₂CH₃* + H*", "r²SCAN+rVV10": -2.35, "HSE06-D3(BJ)": -2.43, "rev-vdW-DF2": -2.13, "RPBE": -1.66}, {"member": "SiH₄(g) → SiH₃* + H*", "note": "Its own record lists a doubt.", "r²SCAN+rVV10": -2.28, "HSE06-D3(BJ)": -2.33, "rev-vdW-DF2": -2.05, "RPBE": -1.7}, {"member": "Si₂H₆(g) → Si₂H₅* + H*", "r²SCAN+rVV10": -2.55, "HSE06-D3(BJ)": -2.7, "rev-vdW-DF2": -2.31, "RPBE": -1.6}], "agreement": {"margin": 0.03, "all methods but RPBE": {"on_each_member's_sign": {"agree": 8, "disagree": 0}, "on_each_pair's_order": {"agree": 19, "disagree": 3, "too_close_to_tell": 6}}, "all methods": {"on_each_member's_sign": {"agree": 8, "disagree": 0}, "on_each_pair's_order": {"agree": 7, "disagree": 15, "too_close_to_tell": 6}}, "HSE06-D3(BJ) against r²SCAN+rVV10": {"on_each_member's_sign": {"agree": 8, "disagree": 0}, "on_each_pair's_order": {"agree": 19, "disagree": 3, "too_close_to_tell": 6}, "mean_difference": -0.0563, "mean_absolute_difference_as_percent_of_the_mean_size": 3.5, "mean_absolute_difference_in_changes_between_members_as_percent_of_their_mean_size": 74.5}, "rev-vdW-DF2 against r²SCAN+rVV10": {"on_each_member's_sign": {"agree": 8, "disagree": 0}, "on_each_pair's_order": {"agree": 22, "disagree": 0, "too_close_to_tell": 6}, "mean_difference": 0.233, "mean_absolute_difference_as_percent_of_the_mean_size": 9.6, "mean_absolute_difference_in_changes_between_members_as_percent_of_their_mean_size": 12.8}, "RPBE against r²SCAN+rVV10": {"on_each_member's_sign": {"agree": 8, "disagree": 0}, "on_each_pair's_order": {"agree": 12, "disagree": 10, "too_close_to_tell": 6}, "mean_difference": 0.703, "mean_absolute_difference_as_percent_of_the_mean_size": 28.9, "mean_absolute_difference_in_changes_between_members_as_percent_of_their_mean_size": 126.4}}}]}